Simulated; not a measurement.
{"formula": "C10H16Li4N2O10", "space_group": "P-1", "property": "orbital make-up of the electronic states", "method": {"name": "r²SCAN+rVV10, with Löwdin's projections of the states", "program": "our DFT code", "known_error": "In our tests on 61 crystals, our DFT code and VASP agreed within 0.05 eV on a centre and 1 point on a share nine times in ten, but another choice of orbitals often changes a share by 10 to 60% of itself, and typically moves a centre by 0.1 eV, or by 0.3 for an early metal's d and 0.7 for a metal's p."}, "notes": ["Our DFT code projects the states on free atoms' orbitals, made orthogonal by Löwdin's method, and our own script averages over energy, so counts and shares are approximate.", "A shell's centre is the mean energy of the middle 80% of its filled states, over all its element's atoms, and its marks are the means around their 10% and 90% points. Its count includes its share of the bonds, so a formally empty shell has one too.", "What a shell has below the lowest energy that is counted, as in the 2s bands of N, O and F, is left out, so its count can be short.", "Energies are from the valence-band top, and states are counted down to −12 eV. A shell may have gaps between its marks, so its centre is a mean and needn't be a level. Weight in a distant band can pull a mark far out, and the centre too.", "The shares of the highest filled and the lowest empty state are means over any states that are degenerate with them. Those within 0.3 eV can differ, since a flatter band nearby can outweigh that state.", "The rest of the states lies in shells that aren't named, such as most elements' outer s, or in no orbital, as between the atoms. Most metals' empty p shells aren't projected on, so their neighbours' counts and shares take in part of that weight.", "The remaining notes are on the crystal's structure and ground state.", "The gap in r²SCAN+rVV10 is typically 20 to 30% too narrow, by our tests."], "caution": "The crystal's structure or ground state is in some doubt; see the notes after the results.", "values": {"filled_shells": {"C 2p": {"electrons_per_atom": 2.4, "centre_eV": -5.52, "lower_mark_eV": -8.5, "upper_mark_eV": -2.4}, "O 2p": {"electrons_per_atom": 4.9, "centre_eV": -3.5, "lower_mark_eV": -7.4, "upper_mark_eV": -1.1}, "N 2p": {"electrons_per_atom": 3.4, "centre_eV": -3.68, "lower_mark_eV": -8.0, "upper_mark_eV": -0.1}, "H 1s": {"electrons_per_atom": 0.6, "centre_eV": -5.46, "lower_mark_eV": -8.9, "upper_mark_eV": -2.0}}, "shares_within_0.3_eV_of_the_valence_band_top_percent": {"N 2p": 50, "O 2p": 18, "H 1s": 13, "C 2p": 10, "the rest": 9}, "shares_within_0.3_eV_of_the_conduction_band_bottom_percent": {"C 2p": 49, "O 2p": 29, "H 1s": 11, "N 2p": 1, "the rest": 10}, "shares_of_the_highest_filled_state_percent": {"N 2p": 50, "O 2p": 18, "H 1s": 13, "C 2p": 10, "the rest": 8}, "shares_of_the_lowest_empty_state_percent": {"C 2p": 50, "O 2p": 30, "H 1s": 9, "the rest": 10}}, "structure": {"cell": {"a": 5.383, "b": 8.376, "c": 8.357, "alpha": 90.74, "beta": 92.82, "gamma": 111.86}, "sites": [["Li", "2i", 0.0876, 0.3043, 0.408], ["Li", "2i", 0.1112, 0.9143, 0.3583], ["C", "2i", 0.0388, 0.0968, 0.01], ["C", "2i", 0.0261, 0.4267, 0.736], ["C", "2i", 0.1561, 0.3676, 0.877], ["C", "2i", 0.3362, 0.0141, 0.7065], ["C", "2i", 0.379, 0.1716, 0.8142], ["O", "2i", 0.0522, 0.6709, 0.389], ["O", "2i", 0.0016, 0.5682, 0.7533], ["O", "2i", 0.1125, 0.9443, 0.6292], ["O", "2i", 0.4563, 0.3236, 0.4282], ["O", "2i", 0.4692, 0.0328, 0.3025], ["N", "2i", 0.1322, 0.1875, 0.8618], ["H", "2i", -0.0658, 0.6124, 0.014], ["H", "2i", 0.1346, 0.8744, 0.9577], ["H", "2i", 0.1932, 0.1468, 0.1088], ["H", "2i", 0.3661, 0.4571, 0.8886], ["H", "2i", 0.4866, 0.2817, 0.7425], ["H", "2i", 0.6164, 0.3759, 0.4978], ["H", "2i", 0.4847, 0.2243, 0.3794], ["H", "2i", 0.5146, 0.1733, 0.9178]], "relaxed_in": "r²SCAN+rVV10", "starting_structure": "a measured one from the Crystallography Open Database"}, "ground_state": {"method": "r²SCAN+rVV10", "program": "our DFT code", "energy_above_hull_meV_per_atom": 122, "magnetic_order": "none"}, "notes_on_the_results": {"notes": ["The remaining notes are on the crystal's structure and ground state.", "The crystal's relaxation moved far from the starting structure.", "Its volume ends 8% smaller than in the measured structure from which it began."]}, "run_times": {"this_property": ["Our DFT code, r²SCAN+rVV10 single point with density of states (42 atoms, 60 k-points, 539-point k-mesh for the density of states): 64 s on 16 vCPUs (AMD EPYC)."]}}